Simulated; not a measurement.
{"formula": "Sr2NiBr6", "space_group": "P2_1/c", "property": "magnetic ground state among collinear orders", "method": {"name": "r²SCAN+U+rVV10 (U = 2.4 eV on Ni)", "program": "dft", "known_error": "On oxides and halides with a U in our tests, it told rightly whether a magnet has a net moment or is an antiferromagnet in 158 of 184, missed measured ordered moments by 0.3 μB on average, and gave an order to 10 of 11 that really have none. Its competing phases and elements may have used any of our builds. Put on one zero, their energies agreed within 0.13 meV per atom in nine of ten, but about one magnetic run in fifty ended in another state."}, "notes": ["The moments are spins alone, and a site's is that within a sphere whose radius is about 0.4 of its atom's shortest bond.", "A label such as Br1 counts that element's sites, in the structure's order.", "In our tests on five chlorides and bromides, the gap in r²SCAN with a U was up to 1.5 eV too narrow."], "caution": "Some of these results are doubtful; see the notes after them.", "values": {"magnetic_order": "antiferromagnetic", "kind_of_order_is_decided_in_this_method": true, "net_moment_μB_per_formula_unit": 0.0, "site_moments_μB": {"Ni": [1.64, -1.64], "Br1": [0.04, -0.04], "Br2": [0.04, -0.04], "Br3": [0.04, -0.04]}, "list_of_orders": [{"order": "the ground state's order (spins opposed in none of the Ni–Ni pairs at 6.78 Å and all at 7.05 Å)", "energy_meV_per_magnetic_atom": -1.2}, {"order": "spins opposed in all of the Ni–Ni pairs at 6.78 Å and all at 7.05 Å", "energy_meV_per_magnetic_atom": -0.9}, {"order": "spins opposed in none of the Ni–Ni pairs at 6.78 Å and half at 7.05 Å", "energy_meV_per_magnetic_atom": -0.6}, {"order": "spins opposed in all of the Ni–Ni pairs at 6.78 Å and half at 7.05 Å", "energy_meV_per_magnetic_atom": -0.6}, {"order": "parallel spins", "energy_meV_per_magnetic_atom": 0}]}, "structure": {"cell": {"a": 6.784, "b": 7.745, "c": 11.775, "beta": 124.3}, "sites": [["Sr", "4e", 0.2848, 0.1075, 0.7459], ["Ni", "2a", 0, 0, 0], ["Br", "4e", 0.1411, 0.0211, 0.2492], ["Br", "4e", 0.2156, 0.7007, 0.0519], ["Br", "4e", 0.3695, 0.169, 0.0525]], "relaxed_in": "r²SCAN+U+rVV10 (U = 2.4 eV on Ni)", "starting_structure": "a calculated one from the Alexandria database"}, "ground_state": {"method": "r²SCAN+U+rVV10", "program": "dft", "energy_above_hull_meV_per_atom": 5}, "notes_on_the_results": {"notes": ["By their coarse meshes of k-points, the list's energies can be several meV off.", "Spins are parallel out to 6.78 Å, and opposed in all of the Ni–Ni pairs at 7.05 Å and in all at 7.12 Å. The spins form alternating (001) layers, 4.9 Å apart. With its spins parallel, the net moment is 2.00 μB per formula unit, which counts the spin outside the spheres too.", "This is the lowest state found from seven collinear starts. The list's distances and energies, per Ni, are from rougher runs with fewer k-points, on the structure relaxed from parallel spins. With the full k-points, and relaxed only where that promised a gain, this state lies 1.2 meV per Ni below parallel spins. Relaxing this order promised next to no gain, so its structure is the one to which the parallel start relaxed. The list leaves out further states, from −0.2 up."]}}